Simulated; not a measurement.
{"formula": "Tl2CeBr2Cl4", "space_group": "C2/m", "property": "orbital make-up of the electronic states", "method": {"name": "r²SCAN+rVV10, with Löwdin's projections of the states", "program": "our DFT code", "known_error": "In our tests on 61 crystals, our DFT code and VASP agreed within 0.05 eV on a centre and 1 point on a share nine times in ten, but another choice of orbitals often changes a share by 10 to 60% of itself, and typically moves a centre by 0.1 eV, or by 0.3 for an early metal's d and 0.7 for a metal's p."}, "notes": ["Our DFT code projects the states on free atoms' orbitals, made orthogonal by Löwdin's method, and our own script averages over energy, so counts and shares are approximate.", "A shell's centre is the mean energy of the middle 80% of its filled states, over all its element's atoms, and its marks are the means around their 10% and 90% points. Its count includes its share of the bonds, so a formally empty shell has one too.", "Energies are from the valence-band top, and states are counted down to −12 eV, or −17 for Tl 6s, Tl 6p, Ce 5d, Br 4p and Cl 3p. A shell may have gaps between its marks, so its centre is a mean and needn't be a level. Weight in a distant band can pull a mark far out, and the centre too.", "The shares of the highest filled and the lowest empty state are means over any states that are degenerate with them. Those within 0.3 eV can differ, since a flatter band nearby can outweigh that state.", "The rest of the states lies in shells that aren't named, such as most elements' outer s, or in no orbital, as between the atoms. Most metals' empty p shells aren't projected on, so their neighbours' counts and shares take in part of that weight.", "The d shell of Ce is wide enough to take in part of the neighbours' states, so its weight in the filled states can be too high.", "These states are calculated without spin–orbit coupling, which would split Br 4p, Ce 4f and Tl 6p.", "The remaining notes are on the crystal's structure and ground state.", "Without spin–orbit coupling, the gap in r²SCAN+rVV10 of a halide of Tl or Pb is typically about 10% too narrow."], "caution": "The crystal's structure or ground state is in some doubt; see the notes after the results.", "structure": {"cell": {"a": 13.05, "b": 7.14, "c": 7.408, "beta": 126.08}, "sites": [["Tl", "4i", 0.2393, 0, 0.7687], ["Ce", "2a", 0, 0, 0], ["Br", "4i", 0.2582, 0, 0.3397], ["Cl", "8j", 0.0411, 0.2532, 0.7941]], "relaxed_in": "r²SCAN+rVV10", "starting_structure": "a calculated one from the Alexandria database"}, "values": {"filled_shells": {"Tl 6s": {"electrons_per_atom": 2.0, "centre_eV": -2.89, "lower_mark_eV": -4.0, "upper_mark_eV": -0.3}, "Tl 6p": {"electrons_per_atom": 0.7, "centre_eV": null, "lower_mark_eV": null, "upper_mark_eV": -1.0}, "Ce 5d": {"electrons_per_atom": 2.0, "centre_eV": null, "lower_mark_eV": null, "upper_mark_eV": -1.1}, "Ce 4f": {"electrons_per_atom": 1.0, "centre_eV": -0.91, "lower_mark_eV": -1.7, "upper_mark_eV": -0.4}, "Br 4p": {"electrons_per_atom": 5.2, "centre_eV": -1.0, "lower_mark_eV": -2.3, "upper_mark_eV": -0.3}, "Cl 3p": {"electrons_per_atom": 5.3, "centre_eV": -1.62, "lower_mark_eV": -2.8, "upper_mark_eV": -0.6}}, "shares_within_0.3_eV_of_the_valence_band_top_percent": {"Br 4p": 45, "Cl 3p": 30, "Tl 6s": 19, "Ce 4f": 3, "Ce 5d": 1, "Tl 6p": 1, "the rest": 1}, "shares_within_0.3_eV_of_the_conduction_band_bottom_percent": {"Ce 4f": 97, "Cl 3p": 2, "Br 4p": 1}, "shares_of_the_highest_filled_state_percent": {"Br 4p": 41, "Tl 6s": 28, "Cl 3p": 27, "Ce 4f": 2, "the rest": 1}, "shares_of_the_lowest_empty_state_percent": {"Ce 4f": 100}}, "ground_state": {"method": "r²SCAN+rVV10", "program": "our DFT code", "energy_above_hull_meV_per_atom": 44, "magnetic_order": "none"}, "notes_on_the_results": {"notes": ["Part of Tl 6p lies far down, among the s bands, which pull its lower mark down to −13.5 eV, and can pull its centre too, which comes out at −3.70 eV, so neither is given as a value.", "Part of Ce 5d lies far down, among the s bands, which pull its lower mark down to −13.8 eV, and can pull its centre too, which comes out at −3.75 eV, so neither is given as a value.", "The remaining notes are on the crystal's structure and ground state.", "The crystal's relaxation moved far from the starting structure."]}, "run_times": {"this_property": ["Our DFT code, r²SCAN+rVV10 single point with density of states (9 atoms, 100 k-points, 1,089-point k-mesh for the density of states): 67 s on 16 vCPUs (Intel Xeon)."]}}